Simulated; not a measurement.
{"property": "core-level binding energies and their shifts (XPS)", "surface": "bare amorphous Al₂O₃", "species": "RuCp2 (bis(cyclopentadienyl)ruthenium), adsorbed whole. Its Ru is bonded to 1 Al of the surface. Within the slab 1 Al–O bond opened and 1 Al–O bond formed.", "series": ["Core levels after adsorption of RuCp2 on bare Al₂O₃, changing its form and face", "Core levels after adsorption of RuCp2 on amorphous Al₂O₃, changing how the surface is ended"], "slab": "The slab was cut from a glass that the learned potential PET-MAD-S 1.6 quenched from the melt, and that r²SCAN+rVV10 relaxed to zero stress. Its lower part is held, and carries three split water molecules. That potential placed the water, and annealed the slab, and r²SCAN+rVV10 then chose among several forms. Here its cell has 36 Al, 57 O, 16 H, Ru and 10 C in all, on 1.11 nm², which makes 0.90 of the added species per nm². This is one patch of 1.1 nm² of one glass, whose sites differ from each other and from other patches'.", "definition": "A binding energy is the energy that takes one electron out of that atom's core shell, with the other electrons relaxed and the nuclei held, as in the main line of an X-ray photoelectron spectrum (XPS). It counts from the clean face's vacuum level, with the substrate's own lines held where they are on the clean face, as spectra are aligned in practice. A measured spectrum counts from the sample's Fermi level, and so lies several eV lower, so it's the distances between the lines here, the substrate's included, that compare with one. A shift is this line less the other, so that a positive one is a higher binding energy. Its initial-state part is the change in the depth of the shell's Kohn–Sham level without a hole, and its final-state part is the rest, which is negative where the hole is better screened. Satellites, multiplets and vibrations are left out.", "method": "Plane-wave PAW DFT in VASP 6.6.1, in r²SCAN, HSE06 and PBEsol, all on that one structure, with a cutoff of 450 eV, real-space projectors, Gaussian smearing of 0.05 eV, the Γ point, and the Coulomb kernel cut off across the vacuum. The PAW files are Al_GW, O, H, Ru and C. Each energy is the difference of two self-consistent total energies, with and without the hole (ΔSCF). The hole is spherical and has no spin, and the rest of the core is frozen. The runs have no spin. The electron leaves the slab. Our own classical correction turns the thin slab, with a hole in every cell, into a thick solid with one hole. It treats the hole as a charge in a layered dielectric (after Komsa and Pasquarello, Phys. Rev. Lett. 110, 095505, 2013), whose permittivity is the slab's own answer to a field in r²SCAN. With a hole the bands' fillings are held, with few or no empty bands, so VASP's warnings of too few bands and of their order are expected. The energy is minimised until a step gains under 3 meV, or for at most 16 steps (twice, if those still gain over 30), in PBEsol from the ground state's orbitals, and then in each other functional from the last one's. That aims at the state which grows out of the ground state, though where the hole pulls an empty level down, electrons can drift into it. Charges are Bader's, from critic2, and count the hole's own. They're only a rough guide to a shift, since a hole makes its atom's basin swell, and the border between two atoms of one element moves easily. So a species' gain of Bader electrons overstates what the hole draws from the slab, most of all where its atom is bonded to the surface. A bond here is a distance within about 0.4 Å of the sum of two covalent radii.", "scale": "The calculation gives only differences, so each functional is made to match one measured line of each element, which no shift depends on: Ru 3d5/2 at 280 eV from the Fermi level in ruthenium (as given by the X-Ray Data Booklet), with HSE06 made to match r²SCAN on RuCp2 gas instead; C 1s at 290.84 eV in CH4 gas (as given by Wang and Chong, 2025); Al 2p3/2 at 72.7 eV from the Fermi level in aluminium (as given by Preobrajenski et al., 2021), with HSE06 made to match r²SCAN on AlCl3 gas instead; O 1s at 539.9 eV in H2O gas (as given by Ozaki et al., 2016). ", "known_errors": "Our lab check was on OH, water and small molecules on oxides, half of them on TiO₂. r²SCAN missed 14 measured shifts between two lines of one element in one sample by 0.30 eV on average, or 11% of their mean size (HSE06 by 0.31 eV and PBEsol by 0.29 eV), and by 1.1 at most, and had the right sign in 14 of the 14 of 0.2 eV or more. It missed 4 distances between lines of unlike elements by 0.34 eV on average, or 0.16% (HSE06 by 0.26 eV and PBEsol by 0.53 eV), and by 0.5 at most. That met our own marks. It had no case like this one, with such a species on this sort of substrate, so these values' errors may be larger. A transition metal's own line in a compound is less sure: r²SCAN missed 6 measured shifts of Ti, Cr, Fe and Co between gases by 0.45 eV on average, or 18% (HSE06 by 0.30 eV). The scale of Ru and Al is set in a metallic crystal, and carries over to other materials less well. On such scales r²SCAN's binding energies of gases were off from measurements by -0.1 to +0.1 eV for Sn, -1.2 to -0.3 eV for Ti, -1.1 to -0.3 eV for Cr, +0.3 to +0.4 eV for Fe and +0.2 to +0.9 eV for Co (at most 0.3%), and no other element was tested. A distance between such a line and another element's has that error too, and shifts between like compounds should be surer. On the molecules by which we chose the PAW files, r²SCAN's shifts differed on average from those of all-electron PySCF, whose whole core relaxes, by 0.34 eV for Ru (5%; 3 molecules; 0.07 eV in the final-state part alone), 0.05 eV for C (1%; 10 molecules; 0.03 eV in the final-state part alone), 0.15 eV for Al (6%; 6 molecules; 0.09 eV in the final-state part alone) and 0.03 eV for O (2%; 8 molecules; 0.05 eV in the final-state part alone). In tests on a few insulators and semiconductors, a line moved by 0.03 eV on average and 0.16 at most with the holes twice as far apart, at the same coverage (21 holes, in PBEsol); by 0.03 eV on average and 0.10 at most with a thicker slab (9 holes, in PBEsol); by 0.01 eV on average and 0.08 at most with a finer k-mesh (15 holes, in PBEsol); by 0.03 eV on average and 0.13 at most with a cutoff of 600 eV and exact projectors (9 holes, in r²SCAN). Between our thin slabs of one compound, the distance of the substrate's own lines from each other varies by up to about 0.4 eV (0.7 in SrTiO₃). No shift of a surface species from a free molecule was checked against measurements, and such a one also has the error of the face's vacuum level. The lines are for this coverage, and include the field of the species in the other cells. In three PBEsol tests outside metals, a quarter of the coverage moved a line by 0.14 to 0.37 eV, or 14 to 27% of the species' change to the vacuum level. A line also depends on its structure: bonds 0.02 Å shorter moved one molecule's Hf 4f by 0.22 eV.", "substrate": {"about": "Its own lines are of a hole on one atom near the clean slab's middle, which is only 4 Å under its outermost atoms, moved by their initial-state shifts to the mean of that element's atoms there.", "binding_energy_eV": {"Al 2p3/2": {"r²SCAN": 80.01, "HSE06": 79.96, "PBEsol": 79.77}, "O 1s": {"r²SCAN": 536.87, "HSE06": 536.83, "PBEsol": 536.89}}, "standard_deviation_of_those_atoms'_levels_in_r²SCAN_eV": {"Al": 0.31, "O": 0.49}, "electronic_permittivity_in_the_slab's_middle_in_r²SCAN": 2.8, "change_of_the_vacuum_level_from_the_clean_face's_in_r²SCAN_eV": -2.32}, "lines": [{"line": "Ru 3d5/2", "atom": "Ru1", "which_is": "Ru in RuCp2, bonded to 10 C, and to Al of the surface", "atoms_like_it_with_itself": 1, "bond_lengths_ang": {"C": "2.17 to 2.23", "surface Al": [2.64]}, "height_over_the_clean_face's_outermost_heavy_atom_ang": 2.0, "binding_energy_eV": {"r²SCAN": 288.0, "HSE06": 288.03, "PBEsol": 287.81}, "shifts": [{"from": "free RuCp2's Ru bonded to 10 C", "eV": {"r²SCAN": 2.23, "HSE06": 2.26, "PBEsol": 2.1}, "initial-state_part_in_r²SCAN_eV": 3.13, "final-state_part_in_r²SCAN_eV": -0.9}], "in_r²SCAN": {"bader_charge_without_and_with_the_hole_e": [0.36, 0.18], "species'_gain_of_bader_electrons_with_the_hole": 0.12, "correction_for_the_hole's_images_already_included_eV": 3.1}}, {"line": "C 1s", "atom": "C2", "which_is": "C in RuCp2, bonded to H, 2 C and Ru", "atoms_like_it_with_itself": 10, "bond_lengths_ang": {"H": [1.08], "C": [1.42, 1.43], "Ru": [2.21]}, "height_over_the_clean_face's_outermost_heavy_atom_ang": 1.7, "binding_energy_eV": {"r²SCAN": 291.86, "HSE06": 291.98, "PBEsol": 291.87}, "shifts": [{"from": "free RuCp2's C bonded to H, 2 C and Ru", "eV": {"r²SCAN": 1.78, "HSE06": 1.81, "PBEsol": 1.65}, "initial-state_part_in_r²SCAN_eV": 2.62, "final-state_part_in_r²SCAN_eV": -0.84}], "in_r²SCAN": {"bader_charge_without_and_with_the_hole_e": [-0.07, -1.21], "species'_gain_of_bader_electrons_with_the_hole": 0.1, "range_of_the_like_atoms'_initial-state_shifts_from_this_one_eV": [-0.24, 0.23], "correction_for_the_hole's_images_already_included_eV": 3.1}}, {"line": "Al 2p3/2", "atom": "Al3", "which_is": "surface Al bonded to 3 O, and to Ru of the species", "atoms_like_it_with_itself": 1, "bond_lengths_ang": {"O": [1.72, 1.77, 1.8], "species Ru": [2.64]}, "height_over_the_clean_face's_outermost_heavy_atom_ang": -0.5, "binding_energy_eV": {"r²SCAN": 80.21, "HSE06": 80.24, "PBEsol": 80.0}, "shifts": [{"from": "the substrate's own line", "eV": {"r²SCAN": 0.19, "HSE06": 0.27, "PBEsol": 0.23}, "initial-state_part_in_r²SCAN_eV": 0.59, "final-state_part_in_r²SCAN_eV": -0.4}], "in_r²SCAN": {"bader_charge_without_and_with_the_hole_e": [2.4, 2.4], "correction_for_the_hole's_images_already_included_eV": 2.89}}, {"line": "O 1s", "atom": "O4", "which_is": "surface O bonded to 2 Al", "atoms_like_it_with_itself": 1, "bond_lengths_ang": {"Al": [1.72, 1.72]}, "height_over_the_clean_face's_outermost_heavy_atom_ang": -2.8, "binding_energy_eV": {"r²SCAN": 536.11, "HSE06": 536.05, "PBEsol": 536.15}, "shifts": [{"from": "the substrate's own line", "eV": {"r²SCAN": -0.76, "HSE06": -0.77, "PBEsol": -0.74}, "initial-state_part_in_r²SCAN_eV": -0.5, "final-state_part_in_r²SCAN_eV": -0.26}], "in_r²SCAN": {"bader_charge_without_and_with_the_hole_e": [-1.64, -0.92], "correction_for_the_hole's_images_already_included_eV": 2.71}}, {"line": "Al 2p3/2", "atom": "Al5", "which_is": "surface Al bonded to 5 O", "atoms_like_it_with_itself": 1, "bond_lengths_ang": {"O": [1.77, 1.78, 1.8, 1.87, 2.11]}, "height_over_the_clean_face's_outermost_heavy_atom_ang": -2.5, "binding_energy_eV": {"r²SCAN": 80.18, "HSE06": 80.15, "PBEsol": 79.93}, "shifts": [{"from": "the substrate's own line", "eV": {"r²SCAN": 0.17, "HSE06": 0.18, "PBEsol": 0.16}, "initial-state_part_in_r²SCAN_eV": 0.17, "final-state_part_in_r²SCAN_eV": 0.0}], "in_r²SCAN": {"bader_charge_without_and_with_the_hole_e": [2.5, 2.95], "correction_for_the_hole's_images_already_included_eV": 2.72}}, {"line": "O 1s", "atom": "O6", "which_is": "surface O bonded to 3 Al", "atoms_like_it_with_itself": 1, "bond_lengths_ang": {"Al": [1.71, 1.77, 2.11]}, "height_over_the_clean_face's_outermost_heavy_atom_ang": -1.3, "binding_energy_eV": {"r²SCAN": 537.15, "HSE06": 537.11, "PBEsol": 537.15}, "shifts": [{"from": "the substrate's own line", "eV": {"r²SCAN": 0.27, "HSE06": 0.29, "PBEsol": 0.26}, "initial-state_part_in_r²SCAN_eV": 0.52, "final-state_part_in_r²SCAN_eV": -0.25}], "in_r²SCAN": {"bader_charge_without_and_with_the_hole_e": [-1.66, -0.94], "correction_for_the_hole's_images_already_included_eV": 2.8}}], "agreement_of_the_functionals": {"shifts_whose_sign_they_agree_on": 6, "shifts_whose_sign_they_disagree_on": 0, "their_mean_span": "0.08 eV, or 9% of the shifts' mean size"}, "clean_face's_top_atoms'_binding_energies_in_r²SCAN_eV": ["O bonded to 3 Al, 0.7 Å deep: 536.45", "O bonded to 3 Al, 1.3 Å deep: 537.56", "Al bonded to 4 O, 1.8 Å deep: 80.06", "O bonded to 2 Al, 1.2 Å deep: 535.84", "O bonded to 2 Al, 0.9 Å deep: 536.95", "Al bonded to 5 O, 0.9 Å deep: 79.80", "Al bonded to 5 O, 2.2 Å deep: 80.39", "Al bonded to 3 O, 0.5 Å deep: 79.98"], "structure": {"about": "In Å, with z along the outward normal. The atoms with lines are numbered, and the rest of the species and the slab's nearest atoms follow.", "cell_ang": [[10.363, 0.0, 0.0], [-0.074, 10.699, 0.0], [0.0, 0.0, 25.0]], "atoms": ["Ru1 0.00 0.00 0.00", "C2 -1.95 -1.01 -0.23", "Al3 -0.29 0.78 -2.51", "O4 -2.08 1.09 -4.75", "Al5 1.23 -0.49 -4.44", "O6 -0.46 -0.83 -3.22", "C -2.05 0.31 -0.78", "C -1.79 1.26 0.27", "C -1.53 0.52 1.45", "C -1.63 -0.88 1.14", "H -2.48 0.56 -1.74", "H -1.79 2.33 0.15", "H -1.29 0.94 2.42", "H -1.47 -1.69 1.83", "H -2.10 -1.93 -0.77", "C 1.94 0.97 0.37", "C 1.95 0.50 -0.97", "C 1.79 -0.93 -0.94", "C 1.69 -1.33 0.42", "C 1.78 -0.15 1.23", "H 2.04 2.00 0.68", "H 2.21 1.11 -1.83", "H 1.79 -1.62 -1.78", "H 1.55 -2.34 0.76", "H 1.72 -0.12 2.31", "Al -1.62 -1.79 -4.03", "Al -1.49 0.12 -6.04", "Al -3.66 1.49 -4.22", "O -0.90 2.38 -2.66", "O 0.96 1.13 -3.75", "O 0.20 -0.39 -5.88", "O 1.64 -2.23 -4.51", "O 3.07 -0.35 -4.73", "O 3.68 2.06 -3.13", "Al 0.20 2.72 -4.20", "O -2.29 -1.42 -5.64", "O 5.75 0.04 -3.49", "O -1.99 0.76 -7.56", "Al 3.36 -2.10 -5.38", "O -3.52 2.89 -3.11", "O -0.95 -3.44 -4.28", "O 2.01 -4.36 -2.53", "O -3.13 -2.50 -3.42", "Al 0.99 -1.19 -7.32", "O 4.41 -2.67 -2.95", "Al 4.23 0.83 -4.19", "O 5.28 1.73 -5.31", "Al 0.58 -3.46 -5.16", "O -1.06 4.05 -4.55"]}, "run_times": ["the ground state of a slab in VASP, in PBEsol and then r²SCAN and then HSE06, with its answer to a field (120 atoms): 733 s on 16 vCPUs (Intel Xeon).", "a core hole of a slab in VASP, in PBEsol and then r²SCAN and then HSE06, 6 runs (120 atoms): 421 to 528 s each on 16 vCPUs (AMD EPYC, Intel Xeon)."]}